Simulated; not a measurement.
{"formula": "NaAlVF6", "space_group": "P-31c", "property": "relaxed structure and formation energy", "method": {"name": "r²SCAN+U (U = 1 eV on V)", "program": "dft", "known_error": "On oxides and halides with a U in our tests, it missed measured formation enthalpies by 0.03 eV per atom and volumes by 1% on average. Its competing phases and elements may have used any of our builds. Put on one zero, their energies agreed within 0.13 meV per atom in nine of ten, but about one magnetic run in fifty ended in another state."}, "notes": ["A learned potential took the relaxation's first steps, and DFT finished it. No distortion of lower symmetry was looked for, except any that an order of spins or orbitals brings, so the crystal may be unstable against one.", "The hull is built from a list of measured and predicted phases of these elements, in the same method. Most of those were relaxed by a learned potential and then loosely by DFT, which in a few left the potential's cell as it was.", "The energies of the metals with a U, and of O₂, F₂ and Cl₂, each have a shift that is fitted to measured formation enthalpies.", "In our tests on fluorides of Cr and Co, the method favoured the metal's higher valence by about 0.2 eV per metal atom, which bears on the energy above the hull.", "The formation energy is relative to bcc Na, fcc Al, V's fitted energy and F₂'s fitted energy.", "Our list of phases has no other structure of this formula, so none was compared.", "Its gap is called direct or indirect in the zone of the magnetic cell, which is twice as large as the crystal's primitive cell and folds its bands.", "In our tests on five chlorides and bromides, the gap in r²SCAN with a U was up to 1.5 eV too narrow. We have tested no fluoride, whose gap may be several eV too narrow.", "r²SCAN+U can choose the wrong magnetic order, or give one to a crystal that really has none."], "caution": "Some of these results are doubtful; see the notes after them.", "structure": {"cell": {"a": 5.201, "c": 9.402}, "sites": [["Na", "2b", 0, 0, 0], ["Al", "2c", "1/3", "2/3", 0.25], ["V", "2d", "2/3", "1/3", 0.25], ["F", "12i", 0.0393, 0.3811, 0.1426]], "relaxed_in": "r²SCAN+U (U = 1 eV on V)", "before_relaxation": {"source": "a calculated one from the Alexandria database", "space_group": "P-31c", "cell": {"a": 5.294, "c": 9.629}, "sites": [["Na", "2b", 0, 0, 0], ["Al", "2c", "1/3", "2/3", 0.25], ["V", "2d", "2/3", "1/3", 0.25], ["F", "12i", 0.0406, 0.3828, 0.1437]]}}, "values": {"formation_energy_eV_per_atom": -3.402, "energy_above_hull_meV_per_atom": 16, "band_gap_eV": 3.37, "gap_is_direct": false, "least_direct_gap_eV": 3.39, "density_g_per_cm3": 3.24, "volume_Å3_per_atom": 12.23, "magnetic_order": "antiferromagnetic", "kind_of_order_is_decided_in_this_method": false, "net_moment_μB_per_formula_unit": 0.0, "dimensions_of_bonding": 3, "is_polar": false, "nearest_neighbours_Å": {"Al–F": 1.81, "V–F": 2.09, "Na–F": 2.32}, "neighbours": {"Na": "6 F at 2.32 Å [NaF₆ octahedron]", "Al": "6 F at 1.81 Å [AlF₆ octahedron]", "V": "6 F at 2.09 Å [VF₆ octahedron, angles 73 to 99°]", "F": "1 Al at 1.81 Å, 1 V at 2.09 Å and 1 Na at 2.32 Å"}, "shortest_distances_of_other_pairs_Å": {"Al–V": 3.0, "Na–Al": 3.81, "Na–V": 3.81}, "lowest_mixture_of_other_formulas": [{"formula": "Na5Al3F14", "space_group": "P4/mnc", "share_of_atoms": 0.489, "formation_energy_eV_per_atom": -3.534, "structure_is_from": "the Materials Project"}, {"formula": "VF2", "space_group": "P4_2/mnm", "share_of_atoms": 0.333, "formation_energy_eV_per_atom": -2.998, "structure_is_from": "the Materials Project"}, {"formula": "AlF3", "space_group": "R-3c", "share_of_atoms": 0.178, "formation_energy_eV_per_atom": -3.886, "structure_is_from": "the Materials Project"}], "energy_above_that_mixture_meV_per_atom": 16}, "notes_on_the_results": {"notes": ["The lowest orders that were compared lie within 1 meV per magnetic atom of each other, so in this method the crystal would order only below about 10 K, if at all, unless other pairs of spins couple more strongly.", "Through its 6 F, Na shares corners with 6 Al and 6 V. Through its 6 F, Al shares edges with 3 V, and corners with 6 Na. Through its 6 F, V shares edges with 3 Al, and corners with 6 Na.", "The magnetic order is undecided, since the lowest states are too close to rank with confidence.", "The gap depends on the order: in r²SCAN+U and on the same k-points, another state, with a net moment of 3.0 μB per formula unit, has a gap that is 0.14 eV narrower.", "Occupations of the d shells' natural orbitals, out of 1 for each spin, with U = 1 eV on V: V, majority 1.00 × 2, 0.99, 0.11 × 2 and minority 0.09 × 2, 0.03 × 3."]}, "run_times": {"relaxation_and_ground_state": ["The learned potential PET-OMat, first guess at the structure, which DFT may not use (18 atoms): 11 s on 4 vCPUs (AMD EPYC).", "r²SCAN+U single point, 6 runs (18 atoms): from 7 s (48 k-points, light settings) to 23 s (96 k-points, spin-polarised, light settings) on 4 vCPUs (Intel Xeon), summing to 78 s.", "r²SCAN+U single point, 7 runs (spin-polarised): from 6 s (36 atoms, 50 k-points, light settings) to 45 s (36 atoms, 96 k-points) on 16 vCPUs (Intel Xeon), summing to 1.9 min.", "r²SCAN+U relaxation (18 atoms, 48 k-points, spin-polarised, 7 steps): 10 s on 16 vCPUs (Intel Xeon).", "r²SCAN+U single point with band energies, 2 runs (36 atoms, 96 k-points, spin-polarised): 64 s (bands at 20 k-points) and 67 s (bands at 46 k-points) on 16 vCPUs (Intel Xeon).", "Together these used 74 vCPU-minutes."]}}